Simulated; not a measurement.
{"formula": "La3Cu3Bi4", "space_group": "I-43d", "property": "point defect", "of": {"defect": "Mg on La's site"}, "method": {"name": "HSE06 supercell at one k-point, with the atoms held where r²SCAN+rVV10 left them after a search in PBEsol, and corrected for its size", "program": "VASP 6.6.1, with our DFT code for the band gap and the permittivities, our DFT code for the step to the valence-band top, and pydefect 0.10.1 for the correction", "known_error": "Only two deep acceptors' levels were checked, which were 0.06 and 0.13 eV deeper than measured. Any check of this hybrid's levels against measurement, here or in the notes, used r²SCAN's step from the supercell's highest filled level to the valence-band top. None was repeated with the hybrid's own step, which is used here. That step is calculated in our DFT code, and is taken to be the same in VASP."}, "notes": ["Only the nearest neighbours are listed, so longer bonds may be left out.", "A shallow level's depth isn't the hybrid's own, since the model takes its mass and permittivity from the study in r²SCAN.", "The remaining notes are on the crystal's structure and ground state.", "The ground state's band edges weren't searched for again with spin–orbit coupling, so its gap with that may be too wide. The ground state's two gaps alone don't show whether spin–orbit coupling has inverted the bands.", "With spin–orbit coupling a gap in r²SCAN+rVV10 is usually too narrow, unless the bands are inverted, so it needn't be nearer the real one than the gap without."], "caution": "Some of these results are doubtful; see the notes after them.", "structure": {"cell": {"a": 10.024}, "sites": [["La", "12a", 0.375, 0, 0.25], ["Cu", "12b", 0.875, 0, 0.25], ["Bi", "16c", 0.0805, 0.0805, 0.0805]], "relaxed_in": "r²SCAN+rVV10", "starting_structure": "a calculated one from the Materials Project"}, "values": {"host_band_gap_eV": 0.54, "stable_charges": [0, -1], "transition_levels": [{"charges": "0/-1", "above_valence_band_eV": 0.01, "below_conduction_band_eV": 0.52, "kind": "shallow acceptor"}]}, "ground_state": {"method": "r²SCAN+rVV10", "program": "our DFT code", "energy_above_hull_meV_per_atom": 8, "magnetic_order": "none"}, "notes_on_the_results": {"notes": ["Charges from +1 to −1 were calculated, in a supercell of 60 atoms whose images lie 10.0 Å apart. There, at one mean-value k-point, away from Γ, VASP relaxed seven defect structures with PBEsol, and then, with r²SCAN+rVV10, the best at each charge that the defect held. A relaxation stops, often at its first step in the second functional, once it is predicted to gain under 4 meV more in the first or 8 meV in the second, and that gain is counted. One that runs out of steps may have up to 50 meV left. The size correction (after Kumagai and Oba) uses a static permittivity of 28, from our DFT code's perturbation theory with r²SCAN. That functional gives this crystal a direct gap of only 0.49 eV, so the permittivity is a rough one, from a coarse k-mesh that avoids the points of high symmetry.", "VASP then ran HSE06 on two of the defect's structures and on the perfect cell, with the atoms held. Those are the states that were stable in r²SCAN or might become so, and the hybrid hasn't tested any other charge. The valence-band top is the perfect cell's highest level, moved by HSE06's own step from its k-point to the true top, and the gap of 0.5 eV is HSE06's by our DFT code. These values leave out spin–orbit coupling, which narrows the ground state's gap by 0.21 eV. The step from the perfect cell's highest filled level to the valence-band top is 0.20 eV, by two HSE06 runs in our DFT code on r²SCAN+rVV10's structures: the perfect supercell at its one k-point, and the crystal's own cell on a k-mesh. Having only one k-point shifts that level, usually downwards through the exact exchange, and counting the step from it cancels that error.", "As the Fermi level rises through the gap, the defect's charge goes from 0 to −1. (0/−1) is shallow: no deeper state of its hole was found, and a hydrogen-like model with a calculated band mass of 0.84 free-electron masses binds it by roughly 0.015 eV. No positive state was found to be stable in the gap.", "Counting from the valence-band top, the study from r²SCAN+rVV10's energies, in the same gap, has (0/−1) shallow, about 0.015 eV from the valence-band top by a hydrogen-like model.", "At a charge of −1, it has 4 Cu at 2.92 to 2.97 Å and 8 Bi at 3.39 to 3.53 Å, where La had 4 Cu at 3.07 Å and 8 Bi at 3.44 to 3.50 Å.", "In HSE06 some of the charge is in a band at a charge of 0, so that state is left out.", "Much of the conduction-band bottom lies on La, whose 4f levels r²SCAN+rVV10 misplaces, so the defect's levels are less sure than usual.", "These further numbers aren't settled. A state at a charge of 0 isn't counted, since some of the charge is in a band. If it is counted, then by HSE06's own states, at 0 and −1, (0/−1) lies 0.01 eV above the valence-band top. The energy of so spread a hole depends on the cell. At its one k-point, the perfect crystal's highest filled level lies 0.20 eV below the valence-band top, and the hole gains up to 0.09 eV by exchange with itself.", "The remaining notes are on the crystal's structure and ground state.", "In r²SCAN+rVV10, a gap as narrow as this crystal's is often half the real one, or less."]}, "run_times": {"this_property": ["Our DFT code, r²SCAN single point, 2 runs (20 atoms): 20 s (3×3×3 k-mesh) and 39 s (5×5×5 k-mesh) on 4 vCPUs (AMD EPYC).", "Our DFT code, r²SCAN single point with band energies (20 atoms, 4×4×4 k-mesh, bands at 20 k-points): 22 s on 16 vCPUs (AMD EPYC).", "Our DFT code, r²SCAN single point with band energies, 2 runs (20 atoms): 52 s (4×4×4 k-mesh, bands at 9 k-points) and 57 s (32 k-points, bands at 4 k-points) on 4 vCPUs.", "Our DFT code, HSE06 single point with band energies (20 atoms, 3×3×3 k-mesh, bands at 1 k-point): 3.3 min on 16 vCPUs (AMD EPYC).", "Our DFT code, r²SCAN DFPT permittivity and Born charges with their ground state (20 atoms, 3×3×3 k-mesh): 76 s on one H100 GPU.", "Our DFT code, r²SCAN DFPT Γ-point phonons with their ground state (20 atoms, 3×3×3 k-mesh): 2.3 min on one H100 GPU.", "pydefect, finite-size charge corrections, 7 runs: 2 to 3 s each on 4 vCPUs (AMD EPYC), summing to 19 s.", "Our DFT code, HSE06 single point of the perfect supercell for the step to the valence-band top (60 atoms, 1 k-point): 69 s on 16 vCPUs (Intel Xeon).", "Our DFT code, HSE06 single point with band edges for the step to the valence-band top (20 atoms, 64 k-points): 50 s on 16 vCPUs (Intel Xeon).", "Its runs, timed or not, include those on the perfect crystal, and the semilocal search for the defect's structures."]}}